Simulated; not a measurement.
{"formula": "ErAuAl", "space_group": "Pnma", "property": "optical response and colour of a metal", "method": {"name": "r²SCAN", "program": "our DFT code", "known_error": "In our tests on 21 metals, its reflectance near 633 nm missed the measured one by 4 percentage points in the median, but by 19 to 28 in copper, TiN and AuAl₂, and in an earlier test by 38 in VN."}, "notes": ["The spectrum is that of independent particles, without local fields or spin–orbit coupling. The free electrons' damping isn't calculated, but taken as 0.1 eV. The transitions between bands are smeared by 0.1 eV, and their lifetimes, which would smooth peaks and dips, are left out.", "A reflectance is a flat surface's at normal incidence, and the colour is that of its mirror reflection in daylight. They and ε are means over polarisations. The film is free-standing and has that mean ε, and the sunlight is AM1.5G. The sphere is far smaller than the wavelength, and a value for a range is a mean over photon energy.", "r²SCAN puts the filled d bands of Au too high, so any transitions from them begin too low, in a true metal by some tenths of an eV. The 4f electrons of Er are held in the core, so every transition from or to them is missing.", "The lowest plasmon is taken as the first energy at which ε₁ rises through zero with an ε₂ under 2, or under 5 if that zero is sharp. The strongest peak of energy loss can lie far higher. Over 8 eV ε₁ often grazes zero, so the plasmon can be many eV wide, and another zero could have counted. Its energy hasn't been tested against measurement.", "The remaining notes are on the crystal's structure and ground state.", "Er is calculated as trivalent, with its 4f electrons held in the core, so their moment and levels are left out. Its PAW file is pslibrary's, regenerated with an added f projector that was set by agreement with VASP.", "The ground state's values with spin–orbit coupling are our DFT code's without it, plus the changes that VASP finds in r²SCAN, since our DFT code can't add it with our PAW files that hold 4f electrons in the core."], "structure": {"cell": {"a": 7.1, "b": 4.417, "c": 7.72}, "sites": [["Er", "4c", 0.0083, 0.25, 0.1987], ["Au", "4c", 0.2848, 0.25, 0.9057], ["Al", "4c", 0.1743, 0.25, 0.5783]], "relaxed_in": "r²SCAN", "starting_structure": "a calculated one from the Materials Project"}, "values": {"unscreened_plasma_energy_of_free_electrons_eV": 3.7, "least_unscreened_plasma_energy_over_polarisations_eV": 2.9, "polarisation_of_plasmon_and_onset": "along b", "lowest_plasmon_eV": 14.06, "interband_onset_eV": null, "reflectance_percent": {"450 nm": 46, "550 nm": 53, "633 nm": 58, "650 nm": 57}, "permittivity_at_633_nm": {"ε1": -2.6, "ε2": 19}, "interband_ε2": {"0.5 eV": 50, "0.75 eV": 36, "1 eV": 34, "1.25 eV": 29, "1.5 eV": 22, "2 eV": 18, "3 eV": 9.1, "5 eV": 8.6}, "plasmonic_quality_−ε1/ε2_at_633_nm": 0.14, "colour_CIELAB": {"L*": 78, "a*": 2, "b*": 9, "C*": 9}, "sunlight_absorbed_by_an_opaque_piece_percent": 42, "daylight_through_a_10_nm_film_percent": 30, "width_of_hyperbolic_range_eV": 0.0, "absorption_of_a_small_sphere_in_water_um2_per_um3": {"400 to 700 nm": 21, "700 to 1350 nm": 5.7}, "mean_interband_ε2_from_800_to_2500_nm": 33}, "ground_state": {"method": "r²SCAN", "program": "our DFT code", "energy_above_hull_meV_per_atom": 0, "magnetic_order_without_4f_moments": "none"}, "notes_on_the_results": {"notes": ["The free electrons' plasma energy is 3.70 eV (2.9 along a, 4.7 along b and 3.3 along c). The plasmon is given for light polarised along b, where the crystal conducts best. That polarisation's ε₁ first rises through zero at 2.31 eV, but with an ε₂ of 7.8 that is too damped to count as a plasmon. The lowest zero that is sharp, or has little loss, is the plasmon at 14.06 eV.", "Up to 8 eV, the mean ε₂ of the transitions between bands has a local peak of 8.9 at 4.8 eV. For light polarised along b, the ε₂ of the transitions between bands is already over 1 at 0.3 eV, the lowest energy that is looked at, so no onset is given. A clear window, in which it stays under 1 just above the plasmon, is looked for only where the plasmon lies under 5 eV.", "At 633 nm, by axis, ε is −10 + 15i along a, −3.2 + 12i along b and 5.4 + 29i along c. Depending on the polarisation, it reflects 65% along a, 52% along b and 57% along c, a contrast of 14 points by the unrounded values.", "The absorption of a small sphere of it in water has no strong, clear peak between 0.5 and 5 eV, but rises to 53 μm² per μm³ by 5 eV. The sphere's plasmon needs ε₁ near −3.5 and a small ε₂.", "From 2.31 eV to 3.95 eV, ε₁ is negative for one polarisation and positive for another, and that is the widest of several such stretches. But to count as hyperbolic it has to be larger in size than ε₂ in both, and no such range is 0.05 eV wide. Within that stretch it comes nearest at 2.64 eV, where ε is −1.2 + 7.1i along a, 4.3 + 8.8i along b and −7.5 + 16i along c."]}, "run_times": {"this_property": ["Our DFT code, r²SCAN single point with independent-particle optics (12 atoms, 240 k-points, 90 empty bands): 32 min on 4 vCPUs (AMD EPYC)."]}}